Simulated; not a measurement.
{"formula": "Sr3Ni3Cu", "space_group": "Cmcm", "property": "Bader charges", "method": {"name": "r²SCAN, with Bader's analysis of the density", "program": "our DFT code", "known_error": "In our tests on over 100 crystals, our DFT code's and VASP's mean charges of an element differed by 0.01 e in the median, and by about 0.3 e at most, in perchlorates, where our DFT code's match a calculation with all the electrons."}, "notes": ["Sites are numbered by element in the order of the structure's list, and are given only where an element's atoms differ by 0.05 e or more.", "A Bader charge is not an oxidation state: in a salt it's usually smaller, and in an alloy it also counts how the atoms share the space.", "Our own script averages the atoms' charges, and gives any maximum of the density on a bond between two like atoms of a non-metal or metalloid to those atoms.", "Electrons between the atoms, as in an electride, count as an atom's unless the density has a maximum there."], "structure": {"cell": {"a": 4.377, "b": 10.71, "c": 13.099}, "sites": [["Sr", "4c", 0, 0.0205, 0.25], ["Sr", "8f", 0, 0.2673, 0.6035], ["Ni", "4c", 0, 0.3439, 0.25], ["Ni", "8f", 0, 0.4432, 0.0811], ["Cu", "4a", 0, 0, 0]], "relaxed_in": "r²SCAN", "starting_structure": "a calculated one from the Alexandria database"}, "values": {"mean_charges_e": {"Sr": 1.19, "Ni": -0.98, "Cu": -0.63}, "charges_of_unlike_sites_e": {"Ni1": -1.25, "Ni2": -0.84}, "mean_basin_volumes_Å3": {"Sr": 20.6, "Ni": 23.2, "Cu": 22.1}}, "ground_state": {"method": "r²SCAN", "program": "our DFT code", "energy_above_hull_meV_per_atom": 106, "magnetic_order": "none"}, "run_times": {"this_property": ["Our DFT code, r²SCAN single point with Bader charges (14 atoms, 324 k-points): 44 s on 16 vCPUs (Intel Xeon)."]}}